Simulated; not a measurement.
{"formula": "HgCdTeS", "space_group": "R3m", "property": "quasiparticle band gap", "method": {"name": "G₀W₀ from HSE06, without phonons or spin–orbit coupling", "program": "dft", "known_error": "In our tests on six crystals whose gaps in r²SCAN are too narrow to start from, G₀W₀ from HSE06 without spin–orbit coupling was 0.1 to 0.5 eV wider than the measured gap."}, "notes": ["Spin–orbit coupling on Hg and Te can narrow the gap by tenths of an eV or more where their p or d states form a band edge, above all a degenerate one.", "The DFT code gives the quasiparticle levels, and our own scripts extrapolate them in plane waves and k-points and interpolate them onto a denser mesh of k-points."], "caution": "The crystal's structure or ground state is in some doubt; see the notes after the results.", "structure": {"cell": {"a": 4.377, "c": 21.51}, "sites": [["Hg", "3a", 0, 0, 0], ["Cd", "3a", 0, 0, 0.482], ["Te", "3a", 0, 0, 0.6137], ["S", "3a", 0, 0, 0.1185]], "relaxed_in": "r²SCAN+rVV10", "starting_structure": "a calculated one from the Alexandria database"}, "values": {"band_gap_eV": 0.5, "gap_type": "direct", "valence_top_at": "Γ", "conduction_bottom_at": "Γ", "least_direct_gap_eV": 0.5, "numerical_error_eV": 0.07, "quasiparticle_weight_at_valence_top": 0.7, "quasiparticle_weight_at_conduction_bottom": 0.72, "gap_between_the_same_states_in_HSE06_eV": 0.31, "gap_between_the_same_states_with_bare_exchange_eV": 5.0, "band_gap_with_spin_orbit_eV": null}, "ground_state": {"method": "r²SCAN+rVV10", "program": "dft", "energy_above_hull_meV_per_atom": 85, "band_gap_eV": 0.0, "band_gap_with_spin_orbit_eV": 0.0, "magnetic_order": "none"}, "notes_on_the_results": {"notes": ["On 108 k-points, with the screening and the empty bands cut off at 100 eV, G₀W₀'s gap is an unconverged 0.32 eV. Extrapolating the mesh, from 64 and 108 points, changes that by +0.06 eV. Extrapolating the basis, by runs with harder PAW files and cutoffs of up to 400 eV on a coarser mesh, and by a remainder that is fitted to higher cutoffs in small cells, changes it by +0.12 eV. The numerical error is about ±0.07 eV, mostly from the basis.", "The gap with spin–orbit coupling isn't given. The coupling's effect is taken from r²SCAN's band edges, and without a hybrid the crystal has hardly any gap.", "The remaining notes are on the crystal's structure and ground state.", "The ground state's bands, in r²SCAN+rVV10, touch or overlap only slightly, and that functional can close a real gap."]}, "run_times": {"this_property": ["G₀W₀@HSE06 quasiparticle energies with their ground state, 2 runs (4 atoms, 301 bands, 100 eV screening cutoff): 9 s (4 k-points) and 54 s (64 k-points) on 4 vCPUs (AMD EPYC).", "G₀W₀@HSE06 quasiparticle energies with their ground state, 4 runs (4 atoms): from 7 s (4 k-points, 603 bands, 165 eV screening cutoff) to 30 s (4 k-points, 2,192 bands, 400 eV screening cutoff) on 16 vCPUs (AMD EPYC), summing to 86 s.", "r²SCAN+rVV10 single point with band energies (4 atoms, 392 k-points, bands at 14 k-points): 14 s on 4 vCPUs (AMD EPYC).", "r²SCAN single point, 2 runs (4 atoms): 4 s (108 k-points) and 26 s (2,048 k-points) on 4 vCPUs.", "r²SCAN single point with band energies, 3 runs (4 atoms, 392 k-points): from 9 s (bands at 3 k-points) to 36 s (bands at 663 k-points) on 4 vCPUs (AMD EPYC), summing to 62 s.", "Together these used 34 vCPU-minutes."]}}